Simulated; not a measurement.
{"formula": "Sr6ScCr(BO3)6", "space_group": "R-3", "property": "dielectric response", "method": {"name": "r²SCAN+U (U = 1 eV on Cr) finite displacements for the vibrations and the Born charges, by forces and Berry phases, and HSE06 perturbation theory for the electronic permittivity, at 0 K, in its magnetic order", "program": "dft", "known_error": "In our tests of this method on magnetic insulators in which HSE06 gave a value, most of them with a U, the electronic permittivity was typically 5% from the measured one (12 crystals, whose mean errors reached 10%), and the static one typically 7% (15, many measured at room temperature, whose mean errors reached 21%)."}, "notes": ["Perturbation theory here doesn't take r²SCAN with spin, so the electronic permittivity is HSE06's, on the same structure.", "The indices and the reflectance, at normal incidence, hold well below the gap and above the vibrations, and the polarisability is by Clausius and Mossotti's relation. A single permittivity is a mean over directions, and the single index and the reflectance follow from the mean electronic permittivity. The principal indices are listed lowest first, and the birefringence is their spread.", "Tensors have x along a and y in the plane of a and b, and a Born tensor is that of the atom at its site's listed position, with a row for each direction of the field. An element's sites are numbered in the structure's order.", "The listed frequencies are harmonic, at Γ and transverse, with each degenerate set given once. Stability away from Γ wasn't calculated.", "The remaining notes are on the crystal's structure and ground state.", "In our tests on oxides, the gap in r²SCAN with a U missed measured ones by 0.5 eV on average, and was about as often too wide as too narrow.", "r²SCAN+U can choose the wrong magnetic order, or give one to a crystal that really has none."], "caution": "The crystal's structure or ground state is in some doubt; see the notes after the results.", "structure": {"cell": {"a": 12.069, "c": 9.062}, "sites": [["Sr", "18f", 0.0409, 0.4722, 0.3053], ["Sc", "3a", 0, 0, 0], ["Cr", "3b", 0, 0, 0.5], ["B", "18f", 0.0559, 0.1887, 0.2361], ["O", "18f", 0.0093, 0.2644, 0.1874], ["O", "18f", 0.0294, 0.8767, 0.1425], ["O", "18f", 0.0463, 0.1575, 0.3846]], "relaxed_in": "r²SCAN+U (U = 1 eV on Cr)", "starting_structure": "a calculated one from the Materials Cloud three-dimensional crystals database, as copied in the data set Massive Atomic Diversity"}, "values": {"static_permittivity": 10.0, "electronic_permittivity": 3.08, "ionic_permittivity": 6.93, "refractive_index": 1.76, "principal_refractive_indices": [1.744, 1.744, 1.78], "birefringence": 0.037, "reflectance_below_the_gap": 0.075, "electronic_polarisability_Å3_per_formula_unit": 37.3, "static_permittivity_tensor": [[9.82, 0, 0], [0, 9.82, 0], [0, 0, 10.4]], "electronic_permittivity_tensor": [[3.04, 0, 0], [0, 3.04, 0], [0, 0, 3.17]], "born_charges_e": [{"site": "Sr", "mean": 2.53, "tensor": [[2.65, 0.27, 0.03], [0.25, 2.59, 0.05], [0.07, -0.11, 2.34]]}, {"site": "Sc", "mean": 3.71, "tensor": [[3.35, -0.26, 0], [0.26, 3.35, 0], [0, 0, 4.44]]}, {"site": "Cr", "mean": 3.12, "tensor": [[2.92, -0.11, 0], [0.11, 2.92, 0], [0, 0, 3.51]]}, {"site": "B", "mean": 2.14, "tensor": [[2.03, -0.82, -0.07], [-0.98, 1.5, -0.52], [-0.34, -0.28, 2.91]]}, {"site": "O1", "mean": -1.92, "tensor": [[-2.07, 0.43, -0.21], [0.65, -1.98, 0.34], [-0.21, 0.25, -1.72]]}, {"site": "O2", "mean": -1.98, "tensor": [[-2.04, 0.05, -0.42], [-0.04, -1.72, -0.04], [-0.57, 0, -2.18]]}, {"site": "O3", "mean": -1.91, "tensor": [[-1.42, 0.19, -0.22], [0.13, -1.63, 0.66], [-0.11, 0.64, -2.67]]}], "infrared_active_frequencies_cm-1": [109, 113, 133, 141, 168, 173, 187, 199, 225, 239, 242, 248, 260, 303, 305, 324, 350, 354, 383, 412, 582, 587, 611, 629, 743, 748, 931, 936, 1196, 1222, 1285, 1303], "permittivity_that_each_adds": [0.22, 0.46, 0.47, 0.62, 0.15, 0.18, 0.04, 1.81, 0.46, 0.1, 0.14, 0.0, 0.17, 0.04, 0.05, 0.52, 0.24, 0.34, 0.05, 0.24, 0.02, 0.0, 0.0, 0.01, 0.12, 0.01, 0.0, 0.0, 0.24, 0.05, 0.16, 0.01], "other_optical_frequencies_cm-1": [103, 109, 122, 137, 155, 159, 172, 207, 212, 222, 249, 250, 287, 288, 313, 336, 349, 445, 578, 591, 616, 616, 758, 763, 936, 944, 1206, 1286, 1298, 1316], "highest_polar_longitudinal_frequency_cm-1": 1349}, "ground_state": {"method": "r²SCAN+U", "program": "dft", "energy_above_hull_meV_per_atom": 0, "magnetic_order": "ferromagnetic", "kind_of_order_is_decided_in_this_method": false}, "notes_on_the_results": {"notes": ["Of the 6.93 that the ions add to the mean permittivity, 1.81 comes from the vibration at 199 cm⁻¹ (kinetic energy 48% Sr and 40% O) and 0.62 from that at 141 cm⁻¹ (47% Sr and 36% O). The lowest vibration that adds 0.1 or more is at 109 cm⁻¹ (90% Sr), and adds 0.22. The polar vibrations' mean frequency, weighted by what each adds and taken over inverse squares, is 186 cm⁻¹.", "The lowest optical vibration's kinetic energy is 95% Sr, and the highest one's 69% B and 30% O.", "The structure's symmetry forbids piezoelectricity.", "For comparison, the crystal was relaxed again and calculated wholly in PBEsol, with a U of 2.8 eV on Cr. Its volume there is 1.6% smaller. That gives a mean electronic permittivity of 3.50 and a static one of 11.0, with the lowest vibration at 100 cm⁻¹. That relaxation, and any run in PBEsol with phonons or Berry phases, count in this record's times, but not in its values.", "The remaining notes are on the crystal's structure and ground state.", "The magnetic order is undecided, since the lowest states are too close to rank with confidence. The spins lie 7.6 Å or more apart and hardly couple, so they would be paramagnetic at all but the lowest temperatures."]}, "run_times": {"this_property": ["r²SCAN+U finite-difference Γ-point phonons with their ground state (32 atoms, 3×3×3 k-mesh, spin-polarised): 13 min on 16 vCPUs (AMD EPYC).", "r²SCAN+U single point with Berry-phase polarisation (32 atoms, 3×3×3 k-mesh, spin-polarised): 89 s on 4 vCPUs (AMD EPYC).", "r²SCAN+U single point with Berry-phase polarisation, 32 runs (32 atoms, 3×3×3 k-mesh, spin-polarised): 76 s to 1.8 min each on 16 vCPUs (AMD EPYC), summing to 49 min.", "HSE06 single point (32 atoms, 2×2×2 k-mesh, spin-polarised): 26 s on 16 vCPUs (AMD EPYC).", "HSE06 DFPT permittivity and Born charges with their ground state (32 atoms, 2×2×2 k-mesh, spin-polarised): 6.4 min on 32 vCPUs (AMD EPYC).", "PBEsol+U single point (32 atoms, 3×3×3 k-mesh, spin-polarised): 16 s on 4 vCPUs (AMD EPYC).", "PBEsol+U single point (32 atoms, 100 k-points, spin-polarised): 17 s on 16 vCPUs (AMD EPYC).", "PBEsol+U relaxation (32 atoms, 3×3×3 k-mesh, spin-polarised, 6 steps): 15 s on 16 vCPUs (AMD EPYC).", "PBEsol+U single point with band energies, 2 runs (32 atoms, 100 k-points, spin-polarised): 21 s (bands at 33 k-points) and 24 s (bands at 52 k-points) on 16 vCPUs (AMD EPYC).", "PBEsol+U DFPT Γ-point phonons, permittivity and Born charges with their ground state (32 atoms, 3×3×3 k-mesh, 4×4×4 k-mesh for the field's response in a reduced basis, spin-polarised): 12 min on 16 vCPUs (AMD EPYC).", "Together these used 24 vCPU-hours."]}}